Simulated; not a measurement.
{"film": "amorphous GeS₂", "guest": "Rh", "charge": "+1", "method": "Plane-wave PAW DFT in our DFT code, at Γ, in fixed periodic cells with one added atom of the guest. Many starts were proposed by a learned potential, and r²SCAN found every structure here, with a cutoff of 330 eV, coarse grids and a held total spin. Energies are single points at those structures, with a free spin and the program's search for lower electronic states, in r²SCAN, r²SCAN+rVV10 and PBEsol at 570 eV, and in HSE06 and DD-PBE0 at 510 eV. (The cutoffs are smooth, and the program's warnings quote their upper ends, 10% higher.) Another method may prefer another site, spin or path than r²SCAN's. DD-PBE0 is PBE0 with 1/ε∞ of exact exchange, here 0.23. A full shell with a wide gap was tested for a magnetic state only in r²SCAN. There is no spin–orbit coupling, and no thermal or zero-point term. A cell's highest filled and lowest empty Kohn–Sham levels are given where they lie at the guest, shifted for its images, which can put them outside the gap.", "cells": "The film is modelled by 6 periodic cells, with no surface, which were chosen from 10 for a low energy and a wide gap. First a learned NEP potential quenched them from the melt at a median rate of about 0.5 K/ps under 0.3 GPa, and the learned PET-MAD-S 1.6 annealed those. r²SCAN, in an earlier build of our DFT code, then aged each by keeping whichever of over 100 local disturbances lowered it, and r²SCAN+rVV10 relaxed it to zero stress. This record uses 2 of them. ", "check_against_measurements": "This film and charge haven't been checked. In the method's main check, which it missed, singly charged ions' barriers in SiO₂ and As₂Se₃ were about a quarter too low. Six looser comparisons were from 56% too low to 31% too high, and four disputed or doubtful measurements were missed by factors of 2 to 9.", "known_errors": "Cells' barriers scatter by a median 21% of their mean. A missed chain leaves a barrier too high, and a missed site too low. Searched twice as hard from another seed, 11 barriers under 2.8 eV moved by a mean of 7% (37% at worst). Higher ones are usually too high: 11 moved by a mean of 12% (39% at worst), mostly downwards. The RPA, at r²SCAN's structures, differed from 113 full shells' barriers by a mean of 4%, and VASP's r²SCAN from 14 barriers by 1%. In cells four times as large, 9 barriers at charge +1 moved by a mean of 1.4%, and 3 other saddles weren't found again. Real films have rarer and deeper traps, and other defects, than a few small cells do.", "film_alone": {"atoms_in_a_cell": {"Ge": 34, "S": 68}, "density_g_per_cm3": 2.77, "r²SCAN_permittivity_at_Γ_as_a_median_of_three_cells": {"static": 6.29, "optical": 4.33}, "flaws_summed_over_these_cells": {"Ge with 2 bonds": 3, "Ge with 3 bonds": 2}}, "definitions": "A cell's barrier is the highest top on the lowest chain of hops found that takes the guest from its lowest site to a site at least 10 Å away, and counts from the lowest site. The search, in r²SCAN, pulled the guest from the low sites in many directions, ran elastic bands between some of them, converged the saddles that mattered, and relaxed to both sides of each. The other methods were run only at the first site and r²SCAN's one or two highest tops, so they can miss their own highest. It's that atom's own barrier, with no field and no other defect. The charge is the whole cell's, and the barrier has no correction for its images. The film's strain energy is that of its atoms as they stand, with the guest taken away, over the untouched film. Its lasting change compares the last site with the first, each emptied and relaxed. Two of the film's atoms count as bonded up to 0.33 Å over their covalent radii's sum, unless both are Si, Ge, B or P and they share two or more N, O or C neighbours. A bond is listed as broken or made only if their distance also changes by over 0.5 Å, and a metal's contacts with metals, Si or Ge aren't listed.", "this_charge's_mean_energy_over_the_stablest_at_mid-gap_eV": {"r²SCAN": 0.3, "HSE06": 0.28}, "methods_spread_percent_of_r²SCAN's": 11, "methods_agree_on_the_cells'_order": true, "by_cell": {"cell 1": {"search": "13 paths that a learned potential proposed, 275 pulls (44 of them drawing together atoms of the film that had lost a bond) and 17 bands met 240 sites and 54 converged saddles, in 16,756 force calls, of which the last 4,363 gained little or nothing.", "r²SCAN": {"lowest_site": {"film's_bonds_changed": {"broken": {"Ge–S": 1}}, "neighbours_Å": "S 2.35, Ge 2.36, Ge 2.42, S 2.45, S 2.56, S 2.59", "guest's_Bader_charge_e": 0.18, "cell's_moment_μB": 0, "film's_strain_energy_eV": 2.77, "atoms_within_3.6_Å_of_the_guest_xyz": "S -0.99 -0.87 -1.95; Ge -1.74 -1.20 1.06; Ge -1.30 2.02 -0.33; S 0.86 0.92 2.11; S 1.47 -2.10 0.10; S 1.97 0.95 -1.39; Ge 2.62 -1.19 -1.63"}, "highest_top": {"distance_from_the_lowest_site_Å": 8.9, "film's_bonds_changed_since_then": {"made": {"Ge–S": 1}}, "neighbours_Å": "S 2.22, S 2.22, S 2.65, S 2.80, S 2.96", "guest's_Bader_charge_e": 0.38, "cell's_moment_μB": 0.0, "guest's_Hirshfeld_moment_μB": 0.05, "highest_filled_level": {"share_on_the_guest": 0.44}, "lowest_empty_level": {"share_on_the_guest": 0.44}, "film's_strain_energy_eV": 1.25, "atoms_within_3.6_Å_of_the_guest_xyz": "S -0.31 -2.19 -0.18; S -0.81 -0.19 2.06; S -1.66 0.12 -2.06; S 1.99 1.58 1.17; S 1.81 0.91 -2.15; Ge -2.36 -1.87 -1.21; Ge 3.22 0.66 -0.44; Ge -0.87 -2.44 2.08"}, "hops": [{"top_eV": 1.22, "top_is": "the highest point of a pull or a band, as no saddle converged", "neighbours_at_the_top_Å": "S 2.26, Ge 2.42, S 2.48, Ge 2.49, S 2.51", "next_site_eV": 0.59, "neighbours_there_Å": "S 2.30, S 2.35, Ge 2.42, S 2.43, Ge 2.44", "guest_moves_Å": 0.9, "film's_largest_move_Å": 2.8, "lesser_sites_passed": 2}, {"top_eV": 2.21, "neighbours_at_the_top_Å": "S 2.21, Ge 2.33, S 2.58, S 2.83, S 2.83", "next_site_eV": 1.64, "neighbours_there_Å": "S 2.29, Ge 2.30, S 2.35, S 2.40, S 2.86", "guest_moves_Å": 2.6, "film's_largest_move_Å": 0.8, "lesser_sites_passed": 2}, {"top_eV": 2.07, "neighbours_at_the_top_Å": "S 2.22, S 2.24, S 2.46, Ge 2.52", "next_site_eV": 1.53, "neighbours_there_Å": "S 2.27, S 2.32, S 2.34, S 2.43, Ge 3.01", "guest_moves_Å": 3.1, "film's_largest_move_Å": 1.2, "lesser_sites_passed": 2}, {"top_eV": 2.21, "neighbours_at_the_top_Å": "S 2.21, S 2.22, S 2.55, S 2.61", "next_site_eV": 1.62, "neighbours_there_Å": "S 2.25, S 2.26, S 2.35, S 2.36", "guest_moves_Å": 3.4, "film's_largest_move_Å": 1.1, "lesser_sites_passed": 2}, {"top_eV": 2.11, "neighbours_at_the_top_Å": "S 2.33, S 2.34, Ge 2.38, S 2.40, S 2.88, S 2.95", "next_site_eV": 1.41, "neighbours_there_Å": "S 2.30, Ge 2.39, S 2.41, S 2.42, S 2.50", "guest_moves_Å": 1.3, "film's_largest_move_Å": 1.2, "lesser_sites_passed": 2}, {"top_eV": 2.65, "neighbours_at_the_top_Å": "S 2.22, S 2.22, S 2.65, S 2.80, S 2.96", "next_site_eV": 1.76, "neighbours_there_Å": "S 2.32, S 2.32, S 2.34, S 2.36", "guest_moves_Å": 5.1, "film's_largest_move_Å": 1.1, "lesser_sites_passed": 4}], "film's_bonds_changed_at_the_end": {"made": {"Ge–S": 1}}, "lasting_change_in_the_film_eV": 0.19}}, "cell 2": {"search": "234 pulls and 18 bands met 164 sites and 29 converged saddles, in 12,175 force calls, of which the last 4,369 gained little or nothing.", "r²SCAN": {"lowest_site": {"film's_bonds_changed": {"broken": {"Ge–S": 2}, "made": {"Ge–S": 1}}, "neighbours_Å": "Ge 2.33, S 2.35, Ge 2.38, S 2.40, S 2.52, S 2.78", "guest's_Bader_charge_e": 0.17, "cell's_moment_μB": 0, "lowest_empty_level": {"share_on_the_guest": 0.22}, "film's_strain_energy_eV": 2.25, "atoms_within_3.6_Å_of_the_guest_xyz": "Ge -0.92 -1.13 -1.83; S 1.40 -1.80 0.54; Ge -1.31 -0.79 1.83; S -1.26 2.00 -0.42; S 1.05 -0.03 -2.29; S 2.05 1.71 0.77; Ge 2.48 -1.58 -1.36"}, "highest_top": {"distance_from_the_lowest_site_Å": 7.8, "film's_bonds_changed_since_then": {"made": {"Ge–S": 1}}, "neighbours_Å": "S 2.28, S 2.39, Ge 2.47, S 2.47, S 2.58, S 2.86", "guest's_Bader_charge_e": 0.34, "cell's_moment_μB": 0, "lowest_empty_level": {"share_on_the_guest": 0.38}, "film's_strain_energy_eV": 0.86, "atoms_within_3.6_Å_of_the_guest_xyz": "S 0.65 0.13 -2.18; S 1.03 -2.16 0.04; Ge -0.11 2.46 0.15; S 2.04 1.10 0.85; S -1.76 -1.21 1.44; S -2.29 1.70 0.20; Ge -1.17 -2.79 -0.05; Ge 1.65 -1.95 -2.14"}, "hops": [{"top_eV": 1.63, "neighbours_at_the_top_Å": "S 2.22, S 2.25, Ge 2.35, Ge 2.51", "next_site_eV": 0.77, "neighbours_there_Å": "Ge 2.28, S 2.31, S 2.39, Ge 2.48, S 2.52", "guest_moves_Å": 5.1, "film's_largest_move_Å": 1.8, "lesser_sites_passed": 6}, {"top_eV": 1.76, "neighbours_at_the_top_Å": "S 2.20, Ge 2.29, S 2.35, S 2.63, Ge 2.79", "next_site_eV": 1.01, "neighbours_there_Å": "S 2.32, S 2.36, Ge 2.42, S 2.45, Ge 2.45", "guest_moves_Å": 1.9, "film's_largest_move_Å": 1.5, "lesser_sites_passed": 3}, {"top_eV": 1.97, "neighbours_at_the_top_Å": "S 2.28, S 2.39, Ge 2.47, S 2.47, S 2.58, S 2.86", "next_site_eV": 1.01, "neighbours_there_Å": "S 2.29, S 2.31, Ge 2.36, S 2.42, S 2.53", "guest_moves_Å": 1.9, "film's_largest_move_Å": 1.4, "lesser_sites_passed": 1}, {"top_eV": 1.86, "neighbours_at_the_top_Å": "S 2.31, S 2.35, Ge 2.38, S 2.50, S 3.04", "next_site_eV": 0.65, "neighbours_there_Å": "S 2.35, S 2.35, S 2.43, Ge 2.45, S 2.50, S 2.59", "guest_moves_Å": 2.0, "film's_largest_move_Å": 1.8, "lesser_sites_passed": 2}, {"top_eV": 1.86, "neighbours_at_the_top_Å": "S 2.22, S 2.23, S 2.32", "next_site_eV": 0.9, "neighbours_there_Å": "S 2.33, S 2.35, Ge 2.35, S 2.47, S 2.50, S 2.76, Ge 2.86", "guest_moves_Å": 2.7, "film's_largest_move_Å": 1.2, "lesser_sites_passed": 2}, {"top_eV": 1.85, "neighbours_at_the_top_Å": "S 2.30, S 2.37, S 2.42, Ge 2.51, S 2.69", "next_site_eV": 1.75, "neighbours_there_Å": "S 2.31, S 2.33, Ge 2.45, S 2.52, S 2.56", "guest_moves_Å": 2.4, "film's_largest_move_Å": 0.9, "lesser_sites_passed": 2}], "film's_bonds_changed_at_the_end": {"made": {"Ge–S": 1}}, "lasting_change_in_the_film_eV": 0.0}}}, "doubts": ["Some of these results are doubtful; see the notes after them."], "notes_on_the_results": {"doubts": ["At the lowest site in cell 1, the guest binds to or undoes a flaw of the cell's own (Ge with 2 bonds), which may hold some of the charge, and may be rarer in a real film.", "At the lowest site in cell 2, the guest binds to or undoes a flaw of the cell's own (Ge with 3 bonds), which may hold some of the charge, and may be rarer in a real film."]}, "run_times": ["further relaxations at one charge, in r²SCAN at the searches' cutoff, in our DFT code, 2 runs (103 atoms): 133 to 137 s each on one H100.", "a stretch of the search for hops, in r²SCAN at the searches' cutoff, in our DFT code, 3 runs (103 atoms): 576 to 1,628 s each on one H100.", "searches for saddles and their ends with a learned potential, and not DFT, 2 runs (103 atoms): 692 to 715 s each on one shared H100.", "saddles from proposed paths, in r²SCAN at the searches' cutoff, in our DFT code (103 atoms): 365 s on one H100.", "bands that could complete a lower chain, in r²SCAN at the searches' cutoff, in our DFT code, 2 runs (103 atoms): 88 to 116 s each on one H100.", "single points in r²SCAN, with the search for lower states, in our DFT code, 8 runs (102 to 103 atoms): 87 to 2,151 s each on 8 vCPUs (AMD EPYC, AMD EPYC 9755, Intel Xeon).", "single points in r²SCAN, then r²SCAN+rVV10, then PBEsol, with the search for lower states, in our DFT code, 5 runs (103 atoms): 401 to 1,381 s each on 8 vCPUs (AMD EPYC, AMD EPYC 9755, Intel Xeon).", "single points in HSE06, then DD-PBE0, with the search for lower states, in our DFT code, 5 runs (103 atoms): 37 to 87 s each on one H100.", "relaxations of the film with the guest taken out, in r²SCAN at the searches' cutoff, in our DFT code, 2 runs (102 atoms): 400 to 407 s each on 4 vCPUs (AMD EPYC 9755)."]}